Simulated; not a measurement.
{"formula": "Pt2RhGe", "space_group": "Fmmm", "property": "Bader charges", "method": {"name": "r²SCAN, with Bader's analysis of the density", "program": "our DFT code", "known_error": "In our tests on over 100 crystals, our DFT code's and VASP's mean charges of an element differed by 0.01 e in the median, and by about 0.3 e at most, in perchlorates, where our DFT code's match a calculation with all the electrons."}, "notes": ["A Bader charge is not an oxidation state: in a salt it's usually smaller, and in an alloy it also counts how the atoms share the space.", "Our own script averages the atoms' charges, and gives any maximum of the density on a bond between two like atoms of a non-metal or metalloid to those atoms.", "Electrons between the atoms, as in an electride, count as an atom's unless the density has a maximum there.", "The values leave out spin–orbit coupling."], "values": {"mean_charges_e": {"Pt": -0.39, "Rh": -0.03, "Ge": 0.81}, "mean_basin_volumes_Å3": {"Pt": 16.8, "Rh": 14.3, "Ge": 11.2}}, "structure": {"cell": {"a": 7.594, "b": 7.831, "c": 7.947}, "sites": [["Pt", "8f", 0.25, 0.25, 0.25], ["Pt", "8h", 0, 0.192, 0], ["Rh", "8g", 0.3126, 0, 0], ["Ge", "8i", 0, 0, 0.2502]], "relaxed_in": "r²SCAN", "starting_structure": "a calculated one, made by putting other elements into a structure from the Materials Project or the Crystallography Open Database and relaxing it with the learned potential PET-OMat"}, "ground_state": {"method": "r²SCAN", "program": "our DFT code", "energy_above_hull_meV_per_atom": 36, "magnetic_order": "none"}, "run_times": {"this_property": ["Our DFT code, r²SCAN single point with Bader charges (8 atoms, 9×9×9 k-mesh): 30 s on 4 vCPUs (AMD EPYC)."]}}